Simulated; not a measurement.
{"formula": "MgSeO4·H2O", "space_group": "C2/c", "property": "Seebeck coefficient against doping and temperature", "of": {"carriers": "electrons"}, "method": {"name": "Boltzmann equation at a constant relaxation time, on r²SCAN's bands with spin–orbit coupling", "program": "The DFT code and BoltzTraP2 26.3.1", "known_error": "In our only tests with gaps over 1 eV in r²SCAN, on three oxides and TiCoSb, whose gaps reach 2.2 eV, it fell short of all 14 measured coefficients, typically by a third."}, "notes": ["BoltzTraP2 interpolated the bands from 117 k-points that symmetry leaves distinct, and misses further points near the edges by about 1 meV.", "Each mass is that of one parabolic band with as many electrons and the same conductivity or Seebeck coefficient.", "The values without an axis are for grains of all orientations side by side. In so low a symmetry the axes are the conductivity's principal ones, which are found anew at each doping and temperature.", "While one sign of carrier conducts, the coefficient depends on how the relaxation time changes with energy, and not on its length. The second set of values has scattering in proportion to the density of states, which in doped crystals missed measurements by more, nearly always falling short, and sometimes had the wrong sign.", "The highest power factor is sought among the dopings of 10¹⁷ to 10²¹ per cm³ that give the coefficient the carriers' own sign, and leave the Fermi level within 0.5 eV of the gap.", "Doping only moves the Fermi level in the static crystal's bands, which is crude at 10²¹ per cm³. Phonon drag and polarons are left out, and whether the crystal can be so doped or so heated isn't calculated.", "The remaining notes are on the crystal's structure and ground state.", "The gap in r²SCAN is typically 20 to 30% too narrow, by our tests."], "caution": "Some of these results are doubtful; see the notes after them.", "values": {"net_doping_per_cm3": [1e+18, 1e+19, 1e+20, 1e+21], "seebeck_coefficient_microvolt_per_K": {"300 K": [-416, -224, -75, null], "600 K": [-507, -311, -134, null], "900 K": [-561, -364, -179, null]}, "seebeck_coefficient_with_scattering_by_density_of_states_microvolt_per_K": {"300 K": [-365, -179, -48, null], "600 K": [-456, -261, -93, null], "900 K": [-507, -311, -130, null]}, "seebeck_coefficient_by_axis_microvolt_per_K": {"best conducting": {"300 K": [-416, -224, -75, null], "600 K": [-507, -311, -135, null], "900 K": [-562, -365, -179, null]}, "second": {"300 K": [-416, -224, -75, null], "600 K": [-507, -311, -135, null], "900 K": [-561, -364, -178, null]}, "third": {"300 K": [-416, -224, -75, null], "600 K": [-506, -310, -134, null], "900 K": [-560, -363, -178, null]}}, "conductivity_over_relaxation_time_1e18_per_ohm_m_s": {"300 K": [0.05, 0.5, 4.7, null], "600 K": [0.048, 0.48, 4.6, null], "900 K": [0.046, 0.46, 4.4, null]}, "conductivity_over_relaxation_time_by_axis_1e18_per_ohm_m_s": {"best conducting": {"300 K": [0.052, 0.52, 4.9, null], "600 K": [0.05, 0.5, 4.8, null], "900 K": [0.048, 0.48, 4.6, null]}, "second": {"300 K": [0.052, 0.52, 4.9, null], "600 K": [0.05, 0.5, 4.8, null], "900 K": [0.048, 0.48, 4.6, null]}, "third": {"300 K": [0.046, 0.45, 4.3, null], "600 K": [0.044, 0.43, 4.2, null], "900 K": [0.042, 0.41, 4.0, null]}}, "fermi_level_above_the_conduction_band_bottom_eV": {"300 K": [-0.06, 0.01, 0.13, null], "600 K": [-0.17, -0.05, 0.12, null], "900 K": [-0.31, -0.13, 0.09, null]}, "conductivity_mass_in_electron_masses": {"300 K": [0.56, 0.57, 0.6, null], "600 K": [0.59, 0.59, 0.61, null], "900 K": [0.61, 0.62, 0.64, null]}, "seebeck_mass_in_electron_masses": {"300 K": [0.55, 0.55, 0.56, null], "600 K": [0.56, 0.56, 0.56, null], "900 K": [0.56, 0.56, 0.57, null]}, "highest_power_factor_over_relaxation_time_1e10_W_per_m_K2_s": {"300 K": 3.0, "600 K": 8.3, "900 K": 15}, "doping_at_that_power_factor_per_cm3": {"300 K": 4e+19, "600 K": 1e+20, "900 K": 2e+20}, "seebeck_coefficient_at_that_power_factor_microvolt_per_K": {"300 K": -130, "600 K": -137, "900 K": -139}, "gap_of_these_bands_eV": 4.56}, "structure": {"cell": {"a": 6.954, "b": 8.146, "c": 7.629, "beta": 116.55}, "sites": [["Mg", "4c", 0.25, 0.25, 0], ["H", "8f", 0.0807, 0.0514, 0.7026], ["Se", "4e", 0, 0.4162, 0.25], ["O", "4e", 0, 0.8759, 0.25], ["O", "8f", 0.0176, 0.3029, 0.0815], ["O", "8f", 0.2165, 0.4669, 0.8496]], "relaxed_in": "r²SCAN", "starting_structure": "a calculated one from the Materials Project"}, "ground_state": {"method": "r²SCAN", "program": "dft", "energy_above_hull_meV_per_atom": 0, "magnetic_order": "none"}, "notes_on_the_results": {"notes": ["The bands have a gap of 4.56 eV, against a gap of 4.56 eV without spin–orbit coupling.", "Within 0.3 eV of their bottom, the conduction bands have minima at Γ (one valley).", "A null Seebeck coefficient at one doping is where the Fermi level would lie over 0.5 eV beyond the gap, which wasn't calculated."]}, "run_times": {"this_property": ["r²SCAN+SOC single point with band energies, 3 runs (18 atoms, 48 k-points): from 9 s (bands at 5 k-points) to 19 s (bands at 62 k-points) on 16 vCPUs (AMD EPYC), summing to 46 s.", "BoltzTraP2, band interpolation and Boltzmann transport (18 atoms, 11 bands, 117 irreducible k-points): 9 s on 4 vCPUs (AMD EPYC).", "BoltzTraP2, band interpolation and search for valleys (18 atoms, 11 bands, 117 irreducible k-points): 4 s on 4 vCPUs (AMD EPYC).", "Together these used 13 vCPU-minutes."]}}